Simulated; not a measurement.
{"formula": "Hf2ON2", "space_group": "I4/mmm", "property": "point defect", "of": {"defect": "Al on Hf's site"}, "method": {"name": "DD-RSH-CAM supercell at one k-point, with the atoms held where r²SCAN left them after a search in PBEsol, and corrected for its size", "program": "VASP 6.6.1, with our DFT code for the band gap and the permittivities, and pydefect 0.10.1 for the correction", "known_error": "Four deep acceptors' levels were 0.4 to 1.2 eV deeper than measured."}, "notes": ["Charges from +1 to −1 were calculated, in a supercell of 60 atoms whose images lie 10.9 Å apart. There, at one mean-value k-point, away from Γ, VASP relaxed six defect structures with PBEsol, and then, with r²SCAN, the best at each charge that the defect held. A relaxation stops, often at its first step in the second functional, once it is predicted to gain under 4 meV more in the first or 8 meV in the second, and that gain is counted. One that runs out of steps may have up to 50 meV left. The size correction (after Kumagai and Oba) uses a static permittivity of 6.4 to 15.0 by axis.", "VASP then ran DD-RSH-CAM on three of the defect's structures and on the perfect cell, with the atoms held. Those are the states that were stable in r²SCAN or might become so, and the hybrid hasn't tested any other charge. The valence-band top is the perfect cell's highest level, moved by r²SCAN's step from its k-point to the true top, and the gap of 3.9 eV is DD-RSH-CAM's by our DFT code. These values leave out spin–orbit coupling, which hardly changes the ground state's gap. DD-RSH-CAM's share of exact exchange falls from 100% at short range to 20% at long range, which is the inverse of the crystal's electronic permittivity, and is half way between at 0.4 Å. Where a band edge is made of d levels whose shell isn't full, DD-RSH-CAM's gap can be far too wide: by 1 to 3 eV in the monoxides from MnO to NiO (Liu et al., 2020, J. Phys.: Condens. Matter 32, 015502). In our tests it is 0.7 eV too wide in TiO₂, whose shell is empty, and in LiCoO₂, whose cobalt has no moment, it is 6.5 eV where HSE06 gives 4.2.", "Only the nearest neighbours are listed, so longer bonds may be left out.", "The remaining notes are on the crystal's structure and ground state.", "The gap in r²SCAN is typically 20 to 30% too narrow, by our tests."], "caution": "Some of these results are doubtful; see the notes after them.", "values": {"host_band_gap_eV": 3.86, "stable_charges": [0, -1], "further_charges_may_be_stable": true, "transition_levels": [{"charges": "0/-1", "above_valence_band_eV": 0.69, "below_conduction_band_eV": 3.17}]}, "structure": {"cell": {"a": 3.991, "c": 10.852}, "sites": [["Hf", "4e", 0, 0, 0.179], ["O", "2a", 0, 0, 0], ["N", "4d", 0, 0.5, 0.25]], "relaxed_in": "r²SCAN", "starting_structure": "a calculated one from the Open Quantum Materials Database"}, "ground_state": {"method": "r²SCAN", "program": "our DFT code", "energy_above_hull_meV_per_atom": 46, "magnetic_order": "none"}, "notes_on_the_results": {"notes": ["As the Fermi level rises through the gap, the defect's charge goes from 0 to −1. (0/−1) lies 0.69 eV above the valence-band top and 3.17 eV below the conduction-band bottom. No positive state was found to be stable in the gap (but no starting structure put a second hole into the first one's distortion).", "Counting from the valence-band top, the study from r²SCAN's energies, in HSE06's gap of 3.0 eV, has (0/−1) at 0.37 eV. That puts (0/−1) 2.66 eV below HSE06's conduction-band bottom. That study's energy at a charge of 0 isn't plain r²SCAN's, whose self-interaction tends to spread a carrier. The trapped hole's energy is taken from its orbital, as calculated in the same structure without that carrier.", "At a charge of −1, it has 1 O at 1.81 Å and 4 N at 2.07 Å, where Hf had 1 O at 1.94 Å and 4 N at 2.14 Å. At a charge of 0, with one unpaired electron and 48% of the atoms' spin on two N, it has 1 O at 1.78 Å and 4 N at 1.97 to 2.28 Å, where Hf had 1 O at 1.94 Å and 4 N at 2.14 Å.", "At a charge of 0, DD-RSH-CAM leaves a force of 0.8 eV/Å, net of any in the perfect cell, on an atom, so that state might gain up to some tenths of an eV by relaxing. With self-interaction taken out, the study in r²SCAN traps a hole 0.37 eV from the valence-band top, at a charge of 0. Methods can differ by half an eV or more on such a carrier, even on one structure.", "The remaining notes are on the crystal's structure and ground state.", "The crystal's relaxation began in space group C2/m with 5 atoms in the primitive cell, and ended within 0.03 Å of the higher symmetry of space group I4/mmm.", "The crystal lies 46 meV per atom above another structure of this formula, one from the Materials Project in space group P1."]}, "run_times": {"this_property": ["Our DFT code, r²SCAN DFPT permittivity and Born charges with their ground state (5 atoms, 192 k-points, 768-point k-mesh for the field's response in a reduced basis, 2,160-point k-mesh for the sum of the electric susceptibility): 5.5 min on 4 vCPUs (AMD EPYC).", "Our DFT code, RPA@r²SCAN dielectric matrix at one q-point with its ground state (5 atoms, 9 k-points, 776 empty bands, 150 eV screening cutoff): 9 s on 4 vCPUs (AMD EPYC).", "Our DFT code, DD-RSH-CAM single point (5 atoms, 128 k-points): 24 s on 16 vCPUs (AMD EPYC).", "Our DFT code, DD-RSH-CAM's screened stand-in single point with band energies (5 atoms, 128 k-points, bands at 5 k-points): 48 s on 16 vCPUs (AMD EPYC).", "Our DFT code, r²SCAN single point, 2 runs (5 atoms): 4 s (128 k-points) and 6 s (512 k-points) on 4 vCPUs (AMD EPYC).", "Our DFT code, HSE06 single point with band energies (5 atoms, 128 k-points, bands at 5 k-points): 42 s on 16 vCPUs (AMD EPYC).", "Our DFT code, r²SCAN single point with band energies (5 atoms, 243 k-points, bands at 4 k-points): 5 s on 4 vCPUs (AMD EPYC).", "Our DFT code, r²SCAN DFPT Γ-point phonons, permittivity and Born charges with their ground state (5 atoms, 192 k-points, 768-point k-mesh for the field's response in a reduced basis, 2,160-point k-mesh for the sum of the electric susceptibility): 2.3 min on 16 vCPUs (AMD EPYC).", "pydefect, finite-size charge corrections, 11 runs: 2 to 4 s each on 4 vCPUs, summing to 29 s.", "Its runs, timed or not, include those on the perfect crystal, and the semilocal search for the defect's structures."]}}